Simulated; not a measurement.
{"material": "amorphous Nb₀.₇Ba₀.₃O₂.₀₅ on Ge", "family": "amorphous insulators on silicon, germanium and other cubic channels", "design": {"channel": "Ge", "host": "Nb", "guest": "Ba", "share": 0.3, "nitrogen": 0}, "what": "one periodic stack of amorphous Nb₀.₇Ba₀.₃O₂.₀₅ and Ge(001), with two interfaces", "formula": "Ba12Nb28Ge88O98", "method": "A stack is periodic, with two abrupt interfaces on Ge(001), and has no native oxide, interlayer, hydrogen or fixed charge. The insulator has just enough extra anions to take the electrons of the faces' cut bonds. The insulator was melted and quenched between the faces by the learned potential PET-MAD, with every mass set to 25 u, under restraints that keep the channel whole, its back bonds free of anions, the anions apart and the film unpolarised. Then r²SCAN relaxed it for up to about eight steps at one k-point, with the channel's inner planes held, and lined up the two sides by the potentials at their atoms. The insulator's edges are medians over 6 cells of the glass alone, which PET-MAD quenched and r²SCAN relaxed. They are from PBE0 with 1/ε∞ of exact exchange, in one snapshot of PET-MAD's zero-point and 300 K vibrations. The channel's edges are HSE06's at r²SCAN's lattice, with the valence edge raised as spin–orbit coupling raises r²SCAN's. The code is our DFT code, but for the channel's lattice and spin–orbit shift and the glass's ε∞, which are VASP's.", "check_against_measurements": {"summary": "This method failed its check, against internal photoemission from one group on 12 channels and photoemission from seven groups on silicon. Between channels, a change in the insulator's conduction edge over the channel's valence edge was 0.68 eV off (root mean square), where 0.5 was allowed and predicting no change gives 0.70. A change of insulator was 0.69 eV off for electrons, against 0.64, and 0.87 for holes, against 0.92. Without silica, both were about twice as far off as predicting no change. Against internal photoemission, the conduction edges of insulators other than silica lay 0.5 eV too low on silicon, on average, and 0.5 eV too high on germanium. Barriers for holes were 0.7 eV too high on average, and Al₂O₃'s and HfO₂'s on silicon 0.9 to 2.3 eV too high. Nine of the alloy channels weren't compared, SiGe among them. The channel's gap, which the barrier for electrons subtracts, is unchecked, as are the density, the permittivity and the bonds.", "properties": {}}, "caveats": ["The potential feels no long-range field, and it sets where the ions near the interface end up, and so the interface's dipole. Melting eight pairs again in r²SCAN moved their mean barriers by up to 0.7 eV, and the standard errors leave that out.", "A stack has a gap if r²SCAN gives it over 0.3 eV at its one k-point. The others are averaged in, and the mean is unsound if they are the majority.", "By our own rule, a cell is partly crystallised if its cations' strongest Bragg peak is over half a perfect crystal's. Glassy ones have 0.15 to 0.4 of it, and some lie between.", "The hybrid's gaps of these glasses can miss those of real films by about 2 eV either way. Silica's is 9.9 eV against a measured 8.9 (Afanas'ev and Stesmans, 2000)."], "this_stack": {"electron_barrier_ev": 1.628, "hole_barrier_ev": 3.419, "r2scan_gap_at_one_k_point_ev": 0.7}, "mean_of_all_stacks": {"electron_barrier_ev": 1.734, "hole_barrier_ev": 3.314, "percent_with_a_gap": 100.0}, "partly_crystallised": false, "strongest_bragg_peak_of_the_cations": 0.337, "mean_atom_of_the_channel_faces": {"bonds_to_insulator_anions": 2.188, "bonds_to_insulator_cations": 0.0, "bonds_along_the_face": 0.0, "share_with_under_four_bonds": 0.0}, "largest_force_left_ev_angstrom": 0.14, "quench_ps": 13.8, "structure_from_learned_potential": {"lattice_angstrom": [[11.361, 0.0, 0.0], [0.0, 11.361, 0.0], [0.0, 0.0, 39.183]], "sites_fractional": [["Ge", 0.9895, 0.9858, 0.3605], ["Ge", 0.2729, 0.2865, 0.3672], ["Ge", 0.9719, 0.4819, 0.3631], ["Ge", 0.2689, 0.7584, 0.3586], ["Ge", 0.4682, 0.9726, 0.3682], ["Ge", 0.7834, 0.2421, 0.3763], ["Ge", 0.4989, 0.4849, 0.3536], ["Ge", 0.7808, 0.7744, 0.3641], ["Ge", 0.1242, 0.3792, 0.3288], ["Ge", 0.3703, 0.1264, 0.3312], ["Ge", 0.1283, 0.8754, 0.3253], ["Ge", 0.3801, 0.6262, 0.3225], ["Ge", 0.6449, 0.3578, 0.3257], ["Ge", 0.8696, 0.1263, 0.3275], ["Ge", 0.6244, 0.8792, 0.3307], ["Ge", 0.8693, 0.6227, 0.3259], ["Ge", 0.0006, 0.2506, 0.2919], ["Ge", 0.2517, 0.0045, 0.2911], ["Ge", 0.0003, 0.7474, 0.2908], ["Ge", 0.2474, 0.4999, 0.29], ["Ge", 0.5005, 0.2472, 0.2917], ["Ge", 0.7458, 0.0012, 0.2915], ["Ge", 0.5072, 0.7552, 0.2904], ["Ge", 0.7463, 0.4988, 0.2892], ["Ge", 0.125, 0.125, 0.2537], ["Ge", 0.375, 0.375, 0.2537], ["Ge", 0.125, 0.625, 0.2537], ["Ge", 0.375, 0.875, 0.2537], ["Ge", 0.625, 0.125, 0.2537], ["Ge", 0.875, 0.375, 0.2537], ["Ge", 0.625, 0.625, 0.2537], ["Ge", 0.875, 0.875, 0.2537], ["Ge", 0.0, 0.0, 0.2175], ["Ge", 0.25, 0.25, 0.2175], ["Ge", 0.0, 0.5, 0.2175], ["Ge", 0.25, 0.75, 0.2175], ["Ge", 0.5, 0.0, 0.2175], ["Ge", 0.75, 0.25, 0.2175], ["Ge", 0.5, 0.5, 0.2175], ["Ge", 0.75, 0.75, 0.2175], ["Ge", 0.125, 0.375, 0.1812], ["Ge", 0.375, 0.125, 0.1812], ["Ge", 0.125, 0.875, 0.1812], ["Ge", 0.375, 0.625, 0.1812], ["Ge", 0.625, 0.375, 0.1812], ["Ge", 0.875, 0.125, 0.1812], ["Ge", 0.625, 0.875, 0.1812], ["Ge", 0.875, 0.625, 0.1812], ["Ge", 0.0, 0.25, 0.145], ["Ge", 0.25, 0.0, 0.145], ["Ge", 0.0, 0.75, 0.145], ["Ge", 0.25, 0.5, 0.145], ["Ge", 0.5, 0.25, 0.145], ["Ge", 0.75, 0.0, 0.145], ["Ge", 0.5, 0.75, 0.145], ["Ge", 0.75, 0.5, 0.145], ["Ge", 0.125, 0.125, 0.1087], ["Ge", 0.375, 0.375, 0.1087], ["Ge", 0.125, 0.625, 0.1087], ["Ge", 0.375, 0.875, 0.1087], ["Ge", 0.625, 0.125, 0.1087], ["Ge", 0.875, 0.375, 0.1087], ["Ge", 0.625, 0.625, 0.1087], ["Ge", 0.875, 0.875, 0.1087], ["Ge", 0.0022, 0.999, 0.0708], ["Ge", 0.252, 0.249, 0.0729], ["Ge", 0.0017, 0.4989, 0.0735], ["Ge", 0.2483, 0.7527, 0.0723], ["Ge", 0.5054, 0.9955, 0.0736], ["Ge", 0.751, 0.2486, 0.0725], ["Ge", 0.5024, 0.4984, 0.071], ["Ge", 0.7514, 0.7471, 0.0724], ["Ge", 0.1275, 0.3755, 0.0381], ["Ge", 0.38, 0.1218, 0.0396], ["Ge", 0.1228, 0.8712, 0.0336], ["Ge", 0.3758, 0.629, 0.0371], ["Ge", 0.6324, 0.3742, 0.0351], ["Ge", 0.8724, 0.122, 0.0358], ["Ge", 0.6364, 0.8783, 0.0368], ["Ge", 0.8795, 0.6241, 0.0379], ["Ge", 0.9825, 0.2684, 0.0038], ["Ge", 0.2747, 0.9841, 0.0024], ["Ge", 0.9936, 0.744, 0.9985], ["Ge", 0.2226, 0.5302, 0.0045], ["Ge", 0.5313, 0.216, 0.0052], ["Ge", 0.761, 0.9933, 0.9968], ["Ge", 0.4857, 0.7758, 0.0042], ["Ge", 0.7836, 0.4786, 0.0016], ["O", 0.8773, 0.3687, 0.3808], ["Nb", 0.8433, 0.7864, 0.4453], ["O", 0.6251, 0.1034, 0.9901], ["O", 0.12, 0.3747, 0.8135], ["O", 0.9144, 0.942, 0.7079], ["O", 0.2505, 0.2768, 0.9295], ["O", 0.1347, 0.0374, 0.6622], ["O", 0.9623, 0.7252, 0.9534], ["Nb", 0.4303, 0.2702, 0.6125], ["O", 0.1938, 0.1309, 0.8059], ["O", 0.9967, 0.549, 0.402], ["Nb", 0.2251, 0.0078, 0.4947], ["O", 0.7172, 0.0828, 0.7262], ["O", 0.6868, 0.5512, 0.7648], ["O", 0.6834, 0.1337, 0.8193], ["Nb", 0.155, 0.1517, 0.9358], ["O", 0.7184, 0.6287, 0.8266], ["Nb", 0.883, 0.8659, 0.9361], ["O", 0.2039, 0.8881, 0.5206], ["O", 0.7239, 0.4392, 0.8717], ["O", 0.4143, 0.4162, 0.8978], ["O", 0.5389, 0.3227, 0.8317], ["O", 0.4079, 0.4633, 0.4485], ["O", 0.554, 0.536, 0.3943], ["O", 0.3911, 0.8892, 0.9882], ["Ba", 0.8595, 0.8348, 0.8227], ["O", 0.7451, 0.7534, 0.925], ["O", 0.6971, 0.9491, 0.7775], ["O", 0.9763, 0.4986, 0.8636], ["Nb", 0.1332, 0.6261, 0.433], ["O", 0.0377, 0.2077, 0.9656], ["Nb", 0.5597, 0.4151, 0.8699], ["O", 0.6629, 0.4369, 0.4566], ["O", 0.7455, 0.5402, 0.962], ["O", 0.5748, 0.2456, 0.8914], ["O", 0.3653, 0.9597, 0.4684], ["O", 0.858, 0.7944, 0.7526], ["O", 0.08, 0.4967, 0.704], ["O", 0.0984, 0.9334, 0.8444], ["O", 0.8809, 0.873, 0.9916], ["O", 0.1066, 0.1086, 0.8936], ["O", 0.4837, 0.4824, 0.7706], ["O", 0.6549, 0.2965, 0.3977], ["O", 0.2674, 0.4768, 0.9634], ["O", 0.0537, 0.0519, 0.3968], ["O", 0.0326, 0.9551, 0.9379], ["O", 0.5725, 0.0993, 0.4793], ["O", 0.3764, 0.8471, 0.3817], ["O", 0.3237, 0.9034, 0.8101], ["Nb", 0.0991, 0.5288, 0.8233], ["Nb", 0.5706, 0.5957, 0.7998], ["O", 0.1626, 0.4703, 0.4461], ["O", 0.0688, 0.1771, 0.7267], ["Ba", 0.4556, 0.7489, 0.4444], ["O", 0.7425, 0.7387, 0.407], ["O", 0.9412, 0.295, 0.6637], ["Ba", 0.0876, 0.566, 0.9191], ["O", 0.9964, 0.9558, 0.7786], ["O", 0.5005, 0.3266, 0.7129], ["Nb", 0.4562, 0.0976, 0.4517], ["Nb", 0.8341, 0.5037, 0.8374], ["O", 0.9867, 0.6976, 0.4515], ["O", 0.1575, 0.3311, 0.5692], ["Ba", 0.5121, 0.0209, 0.9355], ["O", 0.3939, 0.3858, 0.3731], ["Nb", 0.7554, 0.9116, 0.7321], ["Ba", 0.3385, 0.3096, 0.7962], ["O", 0.3847, 0.3742, 0.6504], ["O", 0.9771, 0.2144, 0.4632], ["O", 0.2215, 0.1256, 0.5336], ["O", 0.2803, 0.4189, 0.7273], ["Nb", 0.2528, 0.0177, 0.8344], ["Nb", 0.6129, 0.418, 0.7413], ["O", 0.3277, 0.1557, 0.6188], ["Nb", 0.3446, 0.3189, 0.6949], ["O", 0.5815, 0.0036, 0.8745], ["O", 0.8648, 0.9499, 0.4526], ["Ba", 0.0973, 0.1877, 0.6164], ["O", 0.5725, 0.5902, 0.8981], ["O", 0.4566, 0.2511, 0.9659], ["Nb", 0.5575, 0.1432, 0.8536], ["Nb", 0.3985, 0.392, 0.9443], ["O", 0.5378, 0.7396, 0.9628], ["Ba", 0.72, 0.2429, 0.6762], ["O", 0.079, 0.7162, 0.7351], ["O", 0.4539, 0.2612, 0.4329], ["O", 0.8981, 0.8707, 0.3784], ["O", 0.1949, 0.5743, 0.7815], ["O", 0.25, 0.3759, 0.5002], ["O", 0.0967, 0.0118, 0.4652], ["Nb", 0.5591, 0.3996, 0.425], ["O", 0.2574, 0.0484, 0.9611], ["O", 0.8911, 0.3789, 0.9859], ["Nb", 0.11, 0.9129, 0.893], ["O", 0.954, 0.6087, 0.808], ["O", 0.1967, 0.6711, 0.3892], ["O", 0.1825, 0.271, 0.6782], ["Nb", 0.0205, 0.8776, 0.7394], ["O", 0.8403, 0.3851, 0.8091], ["O", 0.313, 0.1816, 0.4728], ["O", 0.4896, 0.1026, 0.7699], ["O", 0.838, 0.1523, 0.4102], ["O", 0.9248, 0.3459, 0.7358], ["O", 0.1136, 0.626, 0.9896], ["Nb", 0.963, 0.0824, 0.4387], ["Ba", 0.3654, 0.7352, 0.8586], ["Nb", 0.264, 0.2828, 0.5393], ["O", 0.7031, 0.4492, 0.704], ["O", 0.7457, 0.7418, 0.4765], ["O", 0.5036, 0.7362, 0.7947], ["O", 0.2457, 0.7033, 0.4559], ["O", 0.3408, 0.1521, 0.7083], ["O", 0.4908, 0.5395, 0.8395], ["Ba", 0.8815, 0.5754, 0.7371], ["O", 0.6362, 0.8389, 0.7126], ["Ba", 0.8923, 0.4122, 0.4487], ["O", 0.3188, 0.6722, 0.7213], ["Nb", 0.6442, 0.1168, 0.7718], ["O", 0.676, 0.2836, 0.7614], ["Ba", 0.4162, 0.8726, 0.7485], ["Nb", 0.1975, 0.5866, 0.7338], ["Nb", 0.6384, 0.6367, 0.9377], ["O", 0.1664, 0.7673, 0.9022], ["O", 0.7622, 0.9821, 0.9503], ["O", 0.5099, 0.0141, 0.41], ["Nb", 0.1827, 0.0904, 0.7022], ["Nb", 0.2948, 0.3446, 0.4521], ["O", 0.2263, 0.2794, 0.4102], ["O", 0.2785, 0.9592, 0.8833], ["O", 0.4086, 0.3083, 0.5644], ["O", 0.1788, 0.9474, 0.7286], ["Ba", 0.9811, 0.2056, 0.7903], ["O", 0.3962, 0.1279, 0.8432], ["O", 0.9282, 0.8595, 0.889], ["O", 0.5758, 0.2245, 0.6245], ["O", 0.2034, 0.5795, 0.8552], ["Nb", 0.0292, 0.3325, 0.701], ["O", 0.5111, 0.4923, 0.9589]]}, "structure_after_r2scan": {"lattice_angstrom": [[11.361, 0.0, 0.0], [0.0, 11.361, 0.0], [0.0, 0.0, 39.183]], "sites_fractional": [["Ge", 0.9983, 0.9781, 0.3589], ["Ge", 0.2797, 0.2829, 0.3664], ["Ge", 0.9781, 0.484, 0.3621], ["Ge", 0.2765, 0.7574, 0.3555], ["Ge", 0.4727, 0.9717, 0.3665], ["Ge", 0.8024, 0.2365, 0.3771], ["Ge", 0.5084, 0.4732, 0.351], ["Ge", 0.7828, 0.7745, 0.3629], ["Ge", 0.1294, 0.3778, 0.3292], ["Ge", 0.3738, 0.1251, 0.3305], ["Ge", 0.1346, 0.8723, 0.3232], ["Ge", 0.389, 0.6212, 0.3222], ["Ge", 0.6539, 0.3456, 0.3243], ["Ge", 0.8767, 0.1213, 0.3281], ["Ge", 0.628, 0.8796, 0.3298], ["Ge", 0.8717, 0.6219, 0.3257], ["Ge", 0.0029, 0.2512, 0.2918], ["Ge", 0.2537, 0.0062, 0.2898], ["Ge", 0.0002, 0.747, 0.2898], ["Ge", 0.2496, 0.4997, 0.2897], ["Ge", 0.5014, 0.2488, 0.2904], ["Ge", 0.7482, 0.0026, 0.2909], ["Ge", 0.509, 0.7555, 0.2894], ["Ge", 0.7448, 0.4978, 0.289], ["Ge", 0.125, 0.125, 0.2537], ["Ge", 0.375, 0.375, 0.2537], ["Ge", 0.125, 0.625, 0.2537], ["Ge", 0.375, 0.875, 0.2537], ["Ge", 0.625, 0.125, 0.2537], ["Ge", 0.875, 0.375, 0.2537], ["Ge", 0.625, 0.625, 0.2537], ["Ge", 0.875, 0.875, 0.2537], ["Ge", 0.0, 0.0, 0.2175], ["Ge", 0.25, 0.25, 0.2175], ["Ge", 0.0, 0.5, 0.2175], ["Ge", 0.25, 0.75, 0.2175], ["Ge", 0.5, 0.0, 0.2175], ["Ge", 0.75, 0.25, 0.2175], ["Ge", 0.5, 0.5, 0.2175], ["Ge", 0.75, 0.75, 0.2175], ["Ge", 0.125, 0.375, 0.1812], ["Ge", 0.375, 0.125, 0.1812], ["Ge", 0.125, 0.875, 0.1812], ["Ge", 0.375, 0.625, 0.1812], ["Ge", 0.625, 0.375, 0.1812], ["Ge", 0.875, 0.125, 0.1812], ["Ge", 0.625, 0.875, 0.1812], ["Ge", 0.875, 0.625, 0.1812], ["Ge", 0.0, 0.25, 0.145], ["Ge", 0.25, 0.0, 0.145], ["Ge", 0.0, 0.75, 0.145], ["Ge", 0.25, 0.5, 0.145], ["Ge", 0.5, 0.25, 0.145], ["Ge", 0.75, 0.0, 0.145], ["Ge", 0.5, 0.75, 0.145], ["Ge", 0.75, 0.5, 0.145], ["Ge", 0.125, 0.125, 0.1087], ["Ge", 0.375, 0.375, 0.1087], ["Ge", 0.125, 0.625, 0.1087], ["Ge", 0.375, 0.875, 0.1087], ["Ge", 0.625, 0.125, 0.1087], ["Ge", 0.875, 0.375, 0.1087], ["Ge", 0.625, 0.625, 0.1087], ["Ge", 0.875, 0.875, 0.1087], ["Ge", 0.0014, 0.9991, 0.0709], ["Ge", 0.2508, 0.2502, 0.0728], ["Ge", 0.0007, 0.4994, 0.0734], ["Ge", 0.2474, 0.7525, 0.0719], ["Ge", 0.5035, 0.9959, 0.0729], ["Ge", 0.7493, 0.2487, 0.0725], ["Ge", 0.4999, 0.4998, 0.0712], ["Ge", 0.7493, 0.7485, 0.0723], ["Ge", 0.1244, 0.3745, 0.0371], ["Ge", 0.3766, 0.1224, 0.0386], ["Ge", 0.1188, 0.8694, 0.0329], ["Ge", 0.3717, 0.6265, 0.0356], ["Ge", 0.6276, 0.374, 0.0352], ["Ge", 0.8693, 0.12, 0.0356], ["Ge", 0.6304, 0.8747, 0.0351], ["Ge", 0.8768, 0.6243, 0.0376], ["Ge", 0.9775, 0.2676, 0.0036], ["Ge", 0.2716, 0.9817, 0.0024], ["Ge", 0.9891, 0.7418, 0.9975], ["Ge", 0.215, 0.5306, 0.0032], ["Ge", 0.5282, 0.2171, 0.0045], ["Ge", 0.7564, 0.9917, 0.9966], ["Ge", 0.4793, 0.7714, 0.0017], ["Ge", 0.7792, 0.4769, 0.0025], ["O", 0.8767, 0.375, 0.3781], ["Nb", 0.8585, 0.7911, 0.4418], ["O", 0.6259, 0.1084, 0.9894], ["O", 0.0972, 0.3505, 0.813], ["O", 0.8888, 0.916, 0.7009], ["O", 0.2441, 0.2676, 0.9297], ["O", 0.1067, 0.0124, 0.6498], ["O", 0.9518, 0.7198, 0.9526], ["Nb", 0.4302, 0.2334, 0.6053], ["O", 0.1624, 0.1103, 0.7918], ["O", 0.0059, 0.5421, 0.4022], ["Nb", 0.2418, 0.9719, 0.4926], ["O", 0.6995, 0.0588, 0.7225], ["O", 0.6616, 0.5255, 0.7609], ["O", 0.6292, 0.1093, 0.8159], ["Nb", 0.145, 0.145, 0.9358], ["O", 0.703, 0.6109, 0.8208], ["Nb", 0.8667, 0.8559, 0.9351], ["O", 0.2176, 0.8438, 0.5145], ["O", 0.6992, 0.4025, 0.8594], ["O", 0.3991, 0.4187, 0.8973], ["O", 0.4887, 0.3074, 0.8284], ["O", 0.4333, 0.4628, 0.4464], ["O", 0.5759, 0.522, 0.3907], ["O", 0.3882, 0.8897, 0.987], ["Ba", 0.8547, 0.8148, 0.8177], ["O", 0.7321, 0.7453, 0.9256], ["O", 0.6961, 0.9328, 0.7747], ["O", 0.9524, 0.4857, 0.8589], ["Nb", 0.1472, 0.6312, 0.429], ["O", 0.0266, 0.2044, 0.9647], ["Nb", 0.5338, 0.3948, 0.8657], ["O", 0.6892, 0.425, 0.4528], ["O", 0.7361, 0.5351, 0.9626], ["O", 0.5349, 0.2271, 0.8872], ["O", 0.393, 0.9531, 0.4697], ["O", 0.8395, 0.7658, 0.746], ["O", 0.0542, 0.4738, 0.6933], ["O", 0.0519, 0.9425, 0.8391], ["O", 0.8755, 0.8708, 0.99], ["O", 0.1007, 0.1016, 0.8931], ["O", 0.4569, 0.4666, 0.7675], ["O", 0.6633, 0.2759, 0.3951], ["O", 0.2559, 0.4732, 0.9621], ["O", 0.068, 0.0467, 0.394], ["O", 0.0174, 0.9483, 0.9343], ["O", 0.5976, 0.1013, 0.4754], ["O", 0.3824, 0.845, 0.3794], ["O", 0.2734, 0.8736, 0.8007], ["Nb", 0.0778, 0.5079, 0.8188], ["Nb", 0.5487, 0.5799, 0.7958], ["O", 0.1886, 0.4749, 0.4411], ["O", 0.0514, 0.1529, 0.7147], ["Ba", 0.4866, 0.7488, 0.4403], ["O", 0.7422, 0.7442, 0.4061], ["O", 0.9263, 0.2736, 0.6513], ["Ba", 0.0716, 0.5637, 0.9161], ["O", 0.9883, 0.9245, 0.7698], ["O", 0.4667, 0.3026, 0.7112], ["Nb", 0.4727, 0.0967, 0.4512], ["Nb", 0.8145, 0.4845, 0.8313], ["O", 0.005, 0.7092, 0.4475], ["O", 0.1772, 0.2998, 0.5581], ["Ba", 0.5137, 0.0226, 0.9359], ["O", 0.3969, 0.3864, 0.3722], ["Nb", 0.7365, 0.8868, 0.728], ["Ba", 0.3034, 0.293, 0.7875], ["O", 0.3804, 0.3391, 0.6428], ["O", 0.0223, 0.1993, 0.4656], ["O", 0.2306, 0.0887, 0.5293], ["O", 0.2455, 0.3837, 0.7174], ["Nb", 0.2097, 0.9973, 0.8229], ["Nb", 0.5837, 0.3936, 0.7382], ["O", 0.3256, 0.1204, 0.6109], ["Nb", 0.3249, 0.2862, 0.6858], ["O", 0.52, 0.9857, 0.8719], ["O", 0.8816, 0.9539, 0.4502], ["Ba", 0.0951, 0.1582, 0.6016], ["O", 0.5836, 0.5622, 0.8968], ["O", 0.4541, 0.2505, 0.9648], ["Nb", 0.5058, 0.1233, 0.8492], ["Nb", 0.3868, 0.3886, 0.9436], ["O", 0.5204, 0.7324, 0.9593], ["Ba", 0.7125, 0.218, 0.6729], ["O", 0.058, 0.6853, 0.7268], ["O", 0.4671, 0.2575, 0.4308], ["O", 0.903, 0.8676, 0.3781], ["O", 0.1616, 0.53, 0.7725], ["O", 0.2672, 0.3764, 0.4963], ["O", 0.1221, 0.985, 0.4599], ["Nb", 0.5801, 0.3909, 0.4225], ["O", 0.2459, 0.0403, 0.9605], ["O", 0.8867, 0.3789, 0.9859], ["Nb", 0.0829, 0.912, 0.8885], ["O", 0.9398, 0.597, 0.8032], ["O", 0.1874, 0.6743, 0.3833], ["O", 0.165, 0.2444, 0.6656], ["Nb", 0.9999, 0.8466, 0.7304], ["O", 0.8384, 0.3809, 0.7981], ["O", 0.3376, 0.185, 0.4759], ["O", 0.4677, 0.0582, 0.7596], ["O", 0.873, 0.1742, 0.4139], ["O", 0.8995, 0.3127, 0.7219], ["O", 0.1095, 0.628, 0.987], ["Nb", 0.9935, 0.0762, 0.4383], ["Ba", 0.344, 0.7367, 0.8545], ["Nb", 0.2849, 0.2504, 0.5283], ["O", 0.6715, 0.423, 0.7008], ["O", 0.7663, 0.7467, 0.4743], ["O", 0.4834, 0.7208, 0.7894], ["O", 0.2691, 0.7079, 0.4473], ["O", 0.3202, 0.1187, 0.6955], ["O", 0.4776, 0.5313, 0.8374], ["Ba", 0.8635, 0.5386, 0.7361], ["O", 0.6107, 0.8179, 0.7109], ["Ba", 0.9212, 0.389, 0.4471], ["O", 0.2967, 0.6367, 0.7139], ["Nb", 0.6172, 0.0881, 0.7669], ["O", 0.6459, 0.2572, 0.7585], ["Ba", 0.3837, 0.841, 0.74], ["Nb", 0.1723, 0.5531, 0.7252], ["Nb", 0.6259, 0.6224, 0.9372], ["O", 0.1409, 0.7649, 0.8969], ["O", 0.7516, 0.9767, 0.95], ["O", 0.5142, 0.011, 0.4086], ["Nb", 0.1595, 0.0617, 0.6896], ["Nb", 0.3144, 0.3497, 0.4496], ["O", 0.2397, 0.2686, 0.4101], ["O", 0.2454, 0.944, 0.8708], ["O", 0.4224, 0.2663, 0.5562], ["O", 0.1532, 0.9174, 0.7153], ["Ba", 0.9571, 0.1857, 0.7788], ["O", 0.3524, 0.1085, 0.8319], ["O", 0.9075, 0.8507, 0.887], ["O", 0.5711, 0.1859, 0.6202], ["O", 0.1832, 0.5728, 0.848], ["Nb", 0.0133, 0.3088, 0.6885], ["O", 0.4994, 0.4907, 0.9581]]}, "definitions": "The barrier for holes is the channel's valence edge less the insulator's, and that for electrons is the insulator's conduction edge less the channel's. By our own rule, the glass's valence edge passes over one filled level for every 20 anions, which in oxides usually puts it 0.2 to 0.7 eV under the highest, and with nitrogen can put it further. Its conduction edge passes over up to as many empty levels that are spread over fewer than ten atoms.", "run_times": ["r²SCAN and HSE06 on the channel's crystal in our DFT code (8 atoms): 44 s on 16 vCPUs (Intel Xeon).", "melt, quench and vibrations of the glass with PET-MAD, 6 runs (97 atoms): 1,991 to 2,211 s each on 4 vCPUs (AMD EPYC).", "r²SCAN relaxation of the glass in our DFT code, 6 runs (97 atoms): 237 to 617 s each on 16 vCPUs (AMD EPYC, Intel Xeon).", "levels of the glass in our DFT code, once with HSE06 and twice with dielectric-dependent PBE0, 6 runs (97 atoms): 329 to 655 s each on 16 vCPUs (AMD EPYC, Intel Xeon).", "melt and quench of the insulator on the channel with PET-MAD, 10 runs (226 atoms): 561 to 2,130 s each on 16 vCPUs (AMD EPYC, Intel Xeon).", "r²SCAN relaxation of the stack in our DFT code, 10 runs (226 atoms): 341 to 716 s each on 16 vCPUs (AMD EPYC, Intel Xeon)."]}